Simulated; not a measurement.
{"material": "amorphous In₆₁Zn₃₀Sn₉ oxide", "nominal_atomic_percent": {"In": 25.47, "O": 58.25, "Sn": 3.76, "Zn": 12.53}, "how_its_cells_were_made": "The learned potential PET-MAD-S 1.6 cooled 6 melts of about 102 atoms (starting temperature 3100 to 3400 K) at 69 to 640 K/ps, with its pressure corrected to DFT's, to 45% of their starting temperature, and then to 300 K in a few ps. VASP, in r²SCAN+rVV10 without spin, then relaxed each glass's atoms and volume at 0 K. Springs kept the hot anions from pairing. So fast a quench leaves more disorder than a real glass has, and the composition may really crystallise or unmix.", "cell": "Number 1 of 6. One cell's values scatter about the glass's.", "atoms_in_the_cell": {"In": 26, "O": 60, "Sn": 4, "Zn": 13}, "structure": {"method": "A learned potential's quench, last relaxed in r²SCAN+rVV10 by our DFT code.", "cubic_cell_side_angstrom": 11.095, "positions_angstrom": {"In": [[7.73, 7.64, 6.74], [10.43, 4.86, 7.78], [8.65, 8.4, 1.0], [0.4, 6.93, 0.44], [10.85, 4.09, 2.36], [9.97, 10.52, 6.39], [7.01, 2.05, 3.11], [3.09, 3.61, 7.53], [2.77, 0.45, 6.71], [4.12, 10.98, 3.64], [6.52, 4.48, 7.86], [5.97, 7.71, 3.05], [5.49, 4.88, 4.82], [2.24, 2.86, 3.84], [0.11, 1.16, 9.1], [8.62, 5.07, 4.92], [9.87, 9.34, 9.49], [3.31, 8.49, 0.3], [0.41, 7.79, 6.24], [4.34, 2.94, 1.64], [3.17, 5.98, 2.62], [1.09, 8.9, 3.13], [3.56, 8.22, 5.45], [5.35, 8.97, 8.68], [7.83, 5.05, 1.86], [2.04, 3.74, 10.86]], "O": [[4.42, 6.7, 4.26], [3.37, 10.28, 8.6], [7.82, 1.88, 10.44], [5.85, 9.63, 3.9], [6.79, 0.78, 4.96], [7.22, 3.44, 4.65], [1.5, 4.84, 3.33], [2.53, 4.76, 9.11], [9.23, 0.13, 8.48], [9.78, 7.5, 10.44], [9.49, 6.94, 5.7], [4.07, 3.98, 3.52], [3.82, 1.74, 7.96], [4.73, 4.52, 6.75], [0.6, 10.85, 2.38], [9.82, 3.86, 6.08], [9.58, 1.1, 5.31], [5.16, 1.23, 2.52], [0.42, 4.86, 0.51], [8.99, 3.31, 1.82], [2.77, 1.1, 4.69], [10.66, 3.12, 8.85], [1.75, 3.51, 5.93], [3.59, 4.84, 0.8], [0.14, 2.5, 3.7], [10.52, 8.08, 2.0], [2.03, 1.68, 10.08], [1.67, 7.2, 4.67], [3.07, 10.62, 0.42], [1.68, 7.76, 10.05], [8.52, 0.63, 2.58], [8.42, 10.09, 10.86], [6.38, 3.52, 1.57], [5.61, 10.66, 10.24], [10.82, 9.27, 4.77], [10.83, 9.08, 7.69], [7.38, 2.57, 7.78], [7.51, 8.11, 8.76], [2.23, 2.32, 1.61], [5.62, 8.32, 6.61], [0.89, 5.95, 7.16], [8.61, 5.05, 8.73], [4.61, 2.35, 10.69], [4.16, 10.32, 5.82], [3.08, 9.24, 3.57], [0.56, 10.39, 10.07], [2.43, 8.12, 7.23], [6.38, 10.73, 7.84], [2.02, 7.52, 1.68], [6.88, 5.88, 3.53], [0.71, 0.77, 7.05], [7.99, 8.49, 2.95], [4.35, 7.53, 9.77], [10.78, 1.56, 0.17], [6.15, 4.91, 9.86], [9.58, 5.64, 3.13], [7.07, 5.71, 6.26], [8.11, 9.52, 5.77], [7.47, 6.66, 0.63], [4.73, 7.31, 1.43]], "Sn": [[3.9, 0.71, 9.83], [1.33, 0.58, 0.73], [7.4, 0.16, 9.48], [6.18, 10.24, 5.92]], "Zn": [[9.05, 1.56, 0.91], [4.99, 6.02, 10.95], [1.68, 9.3, 8.78], [1.39, 5.34, 5.25], [9.61, 7.65, 3.79], [7.93, 2.07, 6.01], [7.8, 10.29, 3.68], [6.35, 3.17, 10.7], [10.35, 0.8, 3.42], [11.07, 2.39, 5.78], [2.49, 6.64, 8.62], [7.98, 6.5, 9.85], [8.77, 3.0, 9.07]]}}, "density": {"method": "The volume that VASP's r²SCAN+rVV10 gave after the learned potential's quench.", "known_error": "It was 4% from the measured density (root mean square) in 45 oxide glasses and dense films.", "g_per_cm3": 6.41}, "thermal_conductivity": {"method": "Calculated by the harmonic theory of Allen and Feldman, in r²SCAN+rVV10 without spin, by our plane-wave PAW DFT code. That relaxed the cell's atoms again at its volume, to 0.003 eV/Å, and found its force constants by perturbation theory, at 500 eV and Γ. They were interpolated to 4×4×4 wavevectors, with the long-ranged forces of the Born charges. A mode's diffusivity sums its couplings to the others by the heat flux, and we gave that sum's delta function a Gaussian's standard deviation of 0.93 meV, which is four spacings of the lower half of the modes. The modes have Bose–Einstein statistics, and the structure is frozen at every temperature. Anharmonicity, the long free paths of sound waves, any electrons' heat and a film's interfaces are left out.", "known_error": "It usually reads low, and it failed its check on films. For about 55 bulk oxide glasses at room temperature, it gave a median 0.8 of the measured value, and 0.65 to 1.1 for eight in ten. About a quarter of those were measured as diffusivities, which we multiplied by our own heat capacities. For 19 oxide and nitride films the median was 0.8 too, but that range was 0.5 to 1.6, and it predicted the changes between one laboratory's films no better than assuming none. In–Zn and In–Ga–Zn oxides read 0.45 to 0.75, and no oxide of Hf or Zr could be checked. Other temperatures are nearly unchecked, and the cold values can be much lower still, as Si₃N₄'s was at 100 K.", "cautions": ["Some of these results are doubtful; see the notes after them."], "at_300_k_w_per_m_k": 0.77, "along_x_y_and_z_at_300_k_w_per_m_k": [0.772, 0.783, 0.754], "by_temperature_w_per_m_k": {"100 K": 0.446, "150 K": 0.579, "200 K": 0.669, "250 K": 0.729, "300 K": 0.77, "400 K": 0.818, "500 K": 0.843, "600 K": 0.858}, "notes_on_the_results": {"cautions": ["In this cell, the Bragg reflections are near or over our limit for a glass, so there may be some crystalline order."]}}, "dielectric_response": {"method": "Perturbation theory in r²SCAN+rVV10 by our DFT code, on a shifted 2×2×2 mesh, with the ions' part from the harmonic modes at Γ. One soft mode can dominate that part in a cell.", "known_error": "These weren't themselves checked against measurements. In 356 oxide cells both constants were a median 2% above those of a method in VASP, whose static constant erred by about 25% against measured oxides. That one was 1.6 to 1.8 times too high for five of nine films with much La or Zr, and only 0.4 to 0.6 of the four highest measured constants, those of Nb₂O₅, SrTa₂O₆, LaLuO₃ and a bismuth borate.", "electronic_dielectric_constant": 4.39, "static_dielectric_constant": 15.9, "mean_born_charges_e": {"In": 3.19, "O": -2.12, "Sn": 3.99, "Zn": 2.18}}, "notes_on_the_results": {"remarks": ["2 of the 6 melts showed Bragg peaks at first, and ended amorphous only when cooled again, faster."]}, "run_times": ["r²SCAN+rVV10 relaxation, perturbation theory with a field and Allen–Feldman sums in our DFT code (103 atoms): 700 s on 16 vCPUs (AMD EPYC)."]}